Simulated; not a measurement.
{"material": "A free film of polar orthorhombic (Pca2₁) HfO2 with (010) faces, 6 layers of cations thick, at its crystal's own lattice, with 2 × (O replaced by 2 F) on each face of the cell", "series": ["A free film of polar orthorhombic (Pca2₁) HfO2 with (010) faces, 6 layers of cations thick, at its crystal's own lattice, with both faces ended alike. What changes is the ending.", "A free film of HfO2 with faces that come from the fluorite cube's {100}, 6 layers of cations thick, at its crystal's own lattice, with 2 × (O replaced by 2 F) on each face of the cell. What changes is the phase and its face.", "A free film of polar orthorhombic (Pca2₁) HfO2 with (010) faces, 6 layers of cations thick, at its crystal's own lattice, with n × (O replaced by 2 F) on each face of the cell. What changes is the number n.", "A free film of a compound in the phase polar orthorhombic (Pca2₁) with (010) faces, 6 layers of cations thick, at its crystal's own lattice, with 2 × (O replaced by 2 F) on each face of the cell. What changes is the compound.", "A free film of polar orthorhombic (Pca2₁) HfO2 with (010) faces, at its crystal's own lattice, with 2 × (O replaced by 2 F) on each face of the cell. What changes is the thickness."], "method": "Plane-wave PAW DFT in VASP 6.6.1, with static nuclei and a 600 eV cutoff, on a neutral periodic film of Hf12O20F8 with 14 Å of vacuum and a dipole correction. It was cut from the crystal's r²SCAN+rVV10 structure (indexed on a cell of 5.225, 5.015 and 5.038 Å at 90.0°, 90.0° and 90.0°), with a face of 5.038 × 5.225 Å at 90.0°. Energies are on a 2×2 k-mesh that is shifted off Γ. Levels are on a 2×2 one with Γ, which can miss a band's edge, and so are HSE06's energies, as differences from r²SCAN+rVV10's. One-shot HSE06 is HSE06's energy and levels on r²SCAN+rVV10's orbitals, without self-consistency. There is no vibrational energy, substrate or electrode. The learned potential PET-MAD, with an electrostatic term of ours, relaxed 692 arrangements of a face on 2 cuts of the crystal, with the inside held, and then 16 whole films. It also relaxed 26 starts made from the forms that like films take at another thickness or strain, in a smaller cell or in a like compound. With steps from PET-MAD, r²SCAN+rVV10 relaxed 3 structures, and this is the lowest that keeps the phase. The others ended +0.00 and +0.94 eV from it. No larger cell was searched, and no other phase unless this film or a like one fell into it. Every atom was free, with no symmetry. The other functionals' values are single points on that structure and on its crystal's. By our own marks, a film keeps its phase if at most a twentieth of its middle layers' bonds break, as few are new, and as vectors they lie within 0.35 Å of the crystal's on average. A bond that moves by over 1.2 Å counts as broken.", "known_errors": ["We have no measured energy for this sort of ending.", "The crystals' ionisation energies in HSE06, one-shot or self-consistent, against 9 from photoemission on oxides and GaN: 7% off on average (our mark is 10%), and 3 are too large in size; the changes between them are 71% off (mark 50%), and 24 of 27 go the right way. This missed our marks.", "A search with twice the effort, from another seed, found a lower form, by over 0.02 J/m², in 3 of 34 films with an ending or moved ions that keep their phase. The largest gain was 0.09 J/m², or 8% of their mean surface energy.", "The records give the forms so found, but a film with no such start may have missed as much.", "In PBEsol, Quantum ESPRESSO's energies for each area differ from VASP's by 1.1% on average, in 82 of our bare films.", "On average over the 348 of our bare HfO2 films that had both, one-shot HSE06 differs from self-consistent HSE06 by 0.3% in the energy for each area, +0.05 eV (+0.6%) in the ionisation energy and +0.13 eV (+2.5%) in the gap.", "Another code, our DFT code, with its own PAW files, puts the polar, antipolar and tetragonal crystals' r²SCAN+rVV10 energies over the monoclinic's within 2.1 meV per cation of VASP's, and within 3.5%."], "doubts": ["Some of these results are doubtful; see the notes after them."], "thickness_at_the_crystal's_density_nm": 1.5, "r²SCAN+rVV10_phase": "Of the 44 bonds that its middle has as cut, it has broken 0, and it has made 0 new. As vectors they lie 0.01 Å from the crystal's. The coordination there is 6.8. So it keeps its phase.", "energies": {"about": "The film's energy over that of its crystal and the gases, for the area of its two faces, so it's their mean. The cell takes up 8 HF and gives off 4 H2O, as free molecules at 0 K.", "surface_energy_J_per_m2": {"r²SCAN+rVV10": -1.321, "r²SCAN": -1.474, "PBEsol": -1.219, "LDA": -1.381, "one-shot HSE06": -1.316, "HSE06": -1.318}, "the_compound's_usual_phase": "monoclinic (P2₁/c)", "the_film's_energy_over_that_phase's_crystal_and_the_gases_meV_per_cation": {"r²SCAN+rVV10": -317.0, "r²SCAN": -342.0, "PBEsol": -273.9, "LDA": -329.6, "one-shot HSE06": -288.4, "HSE06": -288.5}, "its_own_crystal's_part_of_that_meV_per_cation": {"r²SCAN+rVV10": 44.8, "r²SCAN": 61.7, "PBEsol": 60.0, "LDA": 48.6, "one-shot HSE06": 71.9, "HSE06": 72.4}, "coverage": "7.60 × (O replaced by 2 F) per nm²", "energy_of_the_change_from_the_bare_film_eV": {"for": "each (O replaced by 2 F)", "r²SCAN+rVV10": -2.999, "r²SCAN": -2.92, "PBEsol": -2.575, "LDA": -2.885, "one-shot HSE06": -2.669, "HSE06": -2.667, "methods_agree_on_the_sign": "yes"}}, "r²SCAN+rVV10_stress": {"about": "The film's stress beyond its crystal's, as the mean of its two faces. It's positive where a face would shrink, and x is along the cell's first axis.", "surface_stress_N_per_m": {"xx": 1.05, "yy": 0.13, "xy": 0.0}}, "r²SCAN+rVV10_polarisation": {"cations'_mean_shift_against_the_anions_along_x_y_and_the_normal_A": {"in_the_crystal": [-0.287, 0.0, 0.0], "in_the_film's_middle": [-0.284, 0.0, 0.0]}, "about_that_shift": "The film's is the crystal's, plus the mean change in each middle cation's offset from the centre of the 8 anions that are its nearest in the unstrained crystal.", "that_shift_in_the_middle_along_the_crystal's_as_percent_of_it": 99}, "levels_eV": {"the_top's_vacuum_over_the_bottom's": {"r²SCAN+rVV10": 0.0, "r²SCAN": 0.0, "PBEsol": 0.0, "LDA": 0.0, "HSE06": 0.0}, "about_the_edges": "Against the vacuum beside each face. The film's own edges are its last filled and first empty levels, wherever in the film they lie. The crystal's edges are those of the bulk, placed by the mean potential at the middle layers' cations, so they leave out surface states and confinement.", "the_film's_own_edges": {"r²SCAN+rVV10": {"top": {"ionisation_energy": 8.07, "electron_affinity": 2.99}, "bottom": {"ionisation_energy": 8.07, "electron_affinity": 2.99}, "gap": 5.07}, "one-shot HSE06": {"top": {"ionisation_energy": 8.83, "electron_affinity": 2.48}, "bottom": {"ionisation_energy": 8.83, "electron_affinity": 2.48}, "gap": 6.35}, "HSE06": {"top": {"ionisation_energy": 8.88, "electron_affinity": 2.63}, "bottom": {"ionisation_energy": 8.88, "electron_affinity": 2.63}, "gap": 6.25}}, "the_crystal's_edges": {"r²SCAN+rVV10": {"top": {"ionisation_energy": 8.05, "electron_affinity": 3.04}, "bottom": {"ionisation_energy": 8.05, "electron_affinity": 3.04}, "gap": 5.01}, "one-shot HSE06": {"top": {"ionisation_energy": 8.8, "electron_affinity": 2.53}, "bottom": {"ionisation_energy": 8.8, "electron_affinity": 2.53}, "gap": 6.27}, "HSE06": {"top": {"ionisation_energy": 8.86, "electron_affinity": 2.68}, "bottom": {"ionisation_energy": 8.86, "electron_affinity": 2.68}, "gap": 6.18}}, "change_in_the_crystal's_ionisation_energy_from_the_bare_film_as_the_faces'_mean": {"r²SCAN+rVV10": 0.2, "one-shot HSE06": 0.19, "HSE06": 0.26, "methods_agree_on_the_sign": "yes"}}, "r²SCAN+rVV10_structure": {"about": "Coordinations are Hoppe's effective ones, with their weighted bond lengths. An anion's charge is Bader's, with its hydrogens'. A face's anions are those down to 1.2 Å under its outer layer of cations.", "space_group_within_0.05_A": "Pca2_1", "its_cut_leaves_two_like_faces": true, "the_crystal": {"coordination": 6.8, "bond_A": 2.131, "bader_charge_e": 2.66, "anions": ["4 O on 3 cations at 2.10 Å, -1.32 e", "4 O on 4 cations at 2.17 Å, -1.34 e"]}, "layers_of_cations_from_the_top": {"coordination": [6.9, 6.8, 6.8, 6.8, 6.8, 6.9], "bond_A": [2.091, 2.134, 2.13, 2.13, 2.134, 2.091], "bader_charge_e": [2.77, 2.67, 2.66, 2.66, 2.67, 2.77]}, "spacings_between_them_A": [2.681, 2.335, 2.684, 2.335, 2.682], "their_changes_from_the_crystal's_percent": [-0.2, 0.3, -0.1, 0.3, -0.2], "each_face's_anions_and_any_foreign_ones_inside": {"top": ["4 F on 2 cations at 2.10 Å, -0.73 e", "2 O on 3 cations at 2.09 Å, -1.31 e"], "bottom": ["4 F on 2 cations at 2.10 Å, -0.73 e", "2 O on 3 cations at 2.09 Å, -1.31 e"]}, "cell_A": [[5.038, 0.0, 0.0], [0.0, 5.225, 0.0], [0.0, 0.0, 29.1]], "fractional_positions": {"F": "0.9555 0.2016 0.7600; 0.4555 0.2985 0.7600; 0.0076 0.7307 0.7451; 0.5076 0.7694 0.7451; 0.5075 0.2694 0.2549; 0.0075 0.2304 0.2549; 0.4552 0.7984 0.2400; 0.9552 0.7014 0.2400", "Hf": "0.7419 0.4652 0.7185; 0.2419 0.0349 0.7185; 0.2447 0.5315 0.6264; 0.7446 0.9686 0.6264; 0.7451 0.4676 0.5461; 0.2451 0.0324 0.5461; 0.2450 0.5324 0.4539; 0.7450 0.9676 0.4539; 0.7445 0.4685 0.3736; 0.2445 0.0314 0.3736; 0.7417 0.9651 0.2815; 0.2417 0.5348 0.2815", "O": "0.0971 0.3624 0.6840; 0.5971 0.1376 0.6840; 0.1110 0.8696 0.6598; 0.6110 0.6304 0.6598; 0.4945 0.2660 0.5929; 0.9946 0.2340 0.5929; 0.9956 0.7340 0.5794; 0.4956 0.7660 0.5794; 0.6079 0.1317 0.5124; 0.1079 0.3682 0.5124; 0.1079 0.8682 0.4876; 0.6079 0.6317 0.4876; 0.4955 0.2660 0.4206; 0.9955 0.2339 0.4206; 0.9944 0.7339 0.4071; 0.4944 0.7660 0.4071; 0.6107 0.1303 0.3402; 0.1107 0.3695 0.3402; 0.0968 0.8623 0.3160; 0.5968 0.6375 0.3160"}}, "notes_on_the_results": {"doubts": ["It lies on another cut of the crystal than the one that breaks the fewest bonds, on which it ended higher or left its phase. Like films may lie on either cut, and a difference between them can be mainly due to that.", "The bare film that its change counts from lies on another cut of the crystal, so that change includes rearranging the film from one cut to the other.", "The bare film that its change counts from is only metastable, 0.44 J/m² over one that has left the phase, in r²SCAN+rVV10."]}, "run_times": ["a crystal's r²SCAN+rVV10 relaxation in VASP, with steps from PET-MAD (12 atoms): 430 s on 8 vCPUs (AMD EPYC).", "a search of the faces with the learned potential PET-MAD, 7 runs (36 to 40 atoms): 64 to 389 s each on 16 vCPUs (AMD EPYC, Intel Xeon).", "a film's r²SCAN+rVV10 relaxation in VASP, with steps from PET-MAD, 13 runs (36 to 40 atoms): 285 to 1,220 s each on 16 vCPUs (AMD EPYC, Intel Xeon).", "relaxations with the learned potential PET-MAD, 13 runs (36 to 40 atoms): 25 to 92 s each on 8 vCPUs (AMD EPYC, Intel Xeon).", "a film's single points in VASP, in r²SCAN+rVV10, r²SCAN, PBEsol and the LDA, with Bader's charges by critic2, 2 runs (36 to 40 atoms): 494 to 500 s each on 16 vCPUs (AMD EPYC).", "a film's one-shot HSE06 single point in VASP, after one in r²SCAN+rVV10, 2 runs (36 to 40 atoms): 333 to 344 s each on 16 vCPUs (AMD EPYC).", "a film's HSE06 single point in VASP, after one in r²SCAN+rVV10, 2 runs (36 to 40 atoms): 1,129 to 1,395 s each on 32 vCPUs (AMD EPYC, Intel Xeon).", "a crystal's single points in VASP, in r²SCAN+rVV10, r²SCAN, PBEsol and the LDA, with Bader's charges by critic2, 2 runs (12 atoms): 212 to 257 s each on 8 vCPUs (AMD EPYC).", "a crystal's one-shot HSE06 single point in VASP, after one in r²SCAN+rVV10, 3 runs (12 atoms): 124 to 157 s each on 8 vCPUs (AMD EPYC).", "a crystal's HSE06 single point in VASP, after one in r²SCAN+rVV10 (12 atoms): 361 s on 16 vCPUs (AMD EPYC).", "a crystal's HSE06 single point in VASP, after one in r²SCAN+rVV10, 2 runs (12 atoms): 583 to 599 s each on 32 vCPUs (AMD EPYC).", "a crystal's r²SCAN+rVV10 relaxation in VASP, with steps from PET-MAD (12 atoms): 473 s on 16 vCPUs (AMD EPYC).", "a crystal's single points in VASP, in r²SCAN+rVV10, r²SCAN, PBEsol and the LDA, with Bader's charges by critic2 (12 atoms): 176 s on 16 vCPUs (AMD EPYC).", "a film's r²SCAN+rVV10 single point in VASP, as a triplet (36 atoms): 1,358 s on 16 vCPUs (AMD EPYC).", "a molecule's r²SCAN+rVV10 relaxation in VASP, and its single points in the other functionals, 2 runs (2 to 3 atoms): 457 to 496 s each on 16 vCPUs (AMD EPYC)."]}